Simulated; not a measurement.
{"formula": "Ba5SeS4", "space_group": "Immm", "property": "relaxed structure and formation energy", "method": {"name": "r²SCAN+rVV10", "program": "dft", "known_error": "On compounds with a large volume per atom in our tests, it missed measured formation enthalpies by 0.06 eV per atom and volumes by 1.7% on average. Its competing phases and elements may have used any of our builds. Put on one zero, their energies agreed within 0.13 meV per atom in nine of ten, but about one magnetic run in fifty ended in another state."}, "notes": ["A learned potential took the relaxation's first steps, and DFT finished it. No distortion of lower symmetry was looked for, except any that an order of spins or orbitals brings, so the crystal may be unstable against one.", "The hull is built from a list of measured and predicted phases of these elements, in the same method. Most of those were relaxed by a learned potential and then loosely by DFT, which in a few left the potential's cell as it was.", "A label such as Ba1 counts that element's sites, in the structure's order.", "The formation energy is relative to bcc Ba, trigonal Se and orthorhombic S₈.", "Our list of phases has no other structure of this formula, so none was compared.", "The gap in r²SCAN+rVV10 is typically 20 to 30% too narrow, by our tests."], "values": {"formation_energy_eV_per_atom": -2.433, "energy_above_hull_meV_per_atom": 4, "cohesive_energy_eV_per_atom": 5.05, "band_gap_eV": 2.41, "gap_is_direct": false, "least_direct_gap_eV": 2.46, "density_g_per_cm3": 4.45, "volume_Å3_per_atom": 33.32, "magnetic_order": "none", "dimensions_of_bonding": 3, "is_polar": false, "nearest_neighbours_Å": {"Ba–S": 3.18, "Ba–Se": 3.22}, "neighbours": {"Ba1": "2 Se at 3.22 Å and 4 S at 3.23 Å [BaSe₂S₄ octahedron]", "Ba2": "6 S (4 at 3.20 and 2 at 3.22 Å) [BaS₆ octahedron]", "Ba3": "4 S (2 at 3.18 and 2 at 3.22 Å) and 2 Se at 3.28 Å [BaS₄Se₂ octahedron]", "Se": "6 Ba (2 at 3.22 and 4 at 3.28 Å)", "S1": "6 Ba (2 at 3.20, 2 at 3.22 and 2 at 3.23 Å)", "S2": "6 Ba (2 at 3.18, 2 at 3.20 and 2 at 3.22 Å)"}, "lowest_mixture_of_other_formulas": [{"formula": "BaS", "space_group": "Fm-3m", "share_of_atoms": 0.8, "formation_energy_eV_per_atom": -2.448, "structure_is_from": "the Materials Project"}, {"formula": "BaSe", "space_group": "Fm-3m", "share_of_atoms": 0.2, "formation_energy_eV_per_atom": -2.395, "structure_is_from": "the Materials Project"}], "energy_above_that_mixture_meV_per_atom": 4}, "structure": {"cell": {"a": 4.548, "b": 6.44, "c": 22.755}, "sites": [["Ba", "2a", 0, 0, 0], ["Ba", "4i", 0, 0, 0.1993], ["Ba", "4i", 0, 0, 0.3964], ["Se", "2d", 0.5, 0, 0.5], ["S", "4j", 0.5, 0, 0.1005], ["S", "4j", 0.5, 0, 0.2984]], "relaxed_in": "r²SCAN+rVV10", "before_relaxation": {"source": "a calculated one from the Alexandria database", "space_group": "Immm", "cell": {"a": 4.596, "b": 6.505, "c": 23.011}, "sites": [["Ba", "2a", 0, 0, 0], ["Ba", "4i", 0, 0, 0.1994], ["Ba", "4i", 0, 0, 0.3961], ["Se", "2d", 0.5, 0, 0.5], ["S", "4j", 0.5, 0, 0.1006], ["S", "4j", 0.5, 0, 0.2985]]}}, "notes_on_the_results": {"notes": ["Through their 2 Se and 4 S, Ba1 and Ba3 each share edges with 12 Ba, and corners with 6 Ba (Ba–S/Se–Ba 178 to 180°). Through its 6 S, Ba2 shares edges with 12 Ba, and corners with 6 Ba (Ba–S–Ba 178 to 180°).", "The relaxed crystal is itself among the listed phases, one from Alexandria.", "No moments survive from a start with parallel spins.", "The band gap is indirect, from Γ to the zone-boundary point k = (0.5, 0, 0.5). The least direct gap lies at the zone-boundary point k = (0, 0, 1). Here k is in the reciprocal axes of the conventional cell."]}, "run_times": {"relaxation_and_ground_state": ["The learned potential PET-MAD, first guess at the structure, which DFT may not use (10 atoms): 14 s on 4 vCPUs (AMD EPYC).", "r²SCAN+rVV10 single point, 2 runs (10 atoms): 12 s (25 k-points, spin-polarised) and 14 s (120 k-points) on 4 vCPUs (AMD EPYC).", "r²SCAN+rVV10 relaxation (10 atoms, 25 k-points, 5 steps): 17 s on 4 vCPUs (AMD EPYC).", "r²SCAN+rVV10 single point with band energies (10 atoms, 25 k-points, bands at 52 k-points): 8 s on 16 vCPUs (AMD EPYC).", "r²SCAN+rVV10 single point with band energies (10 atoms, 25 k-points, bands at 20 k-points): 12 s on 4 vCPUs (AMD EPYC).", "Together these used 6.7 vCPU-minutes."]}}